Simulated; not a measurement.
{"material": "Ta(110) on Ti-ended Ti₂SC(0001) (211 MAX structure)", "family": "metal films on conducting carbides and nitrides", "design": {"metal": "Ta(110)", "substrate": "Ti2SC(0001):Ti"}, "interface": "Ta(110) on Ti-ended Ti₂SC(0001) (211 MAX structure)", "metal_structure": "bcc", "model": "A clean film on a clean face, at 0 K. It is strained to a common cell with at least six of its atoms to a layer, and never to a smaller one or a multiple of that, even where the two lattices match, so it usually meets the face at many different sites. The work of adhesion is the work to part them, or twice the metal's surface energy if that is less. The contact angle follows from it by the Young–Dupré equation.", "method": "r²SCAN+rVV10 with PAW at 450 eV, in the DFT code. The learned potential PET-MAD searched for the face's reconstruction and the film's placing, and DFT relaxed the lowest that it found, with the ceramic's lower half held and the film's outer layers rigid. There is no dipole correction. Each material's crystal and surface energy, and an insulator's band edges, were calculated once beforehand, and aren't among this design's timed runs.", "check_against_measurements": {"summary": "The work of adhesion was compared with published wetting, mostly read at second hand (Samsonov 1980, Xiao 1996, Nicholas 1998, Frage 2002, and others). Nearly all is of liquid drops, whose works were divided by 0.78, the median ratio of the liquids' measured tensions to the calculated surface energies. Only six pairs on these crystals were scored, too few for a verdict. Changes between Ag, Cu, Co and Ni on TiN were 0.89 J/m² off, against 1.68 for predicting none. The one change of substrate was 2.7 J/m² off, against a single doubtful angle for Co on ZrN, so the least change is supported only for a change of metal. On TiN and TiC, Ag, Cu, Co and Sn came out 0.5 to 1.2 J/m² too high. Pairs that reacted in the laboratory or were disputed were left out, though some are allowed here, such as Co on TiC. The angle was not scored, and the height is unchecked. Those six are all on the rock salt structure. Two that were found later, Cu on Mo₂C and Ag on Ti₂SnC, were missed by 0.1 and 0.2 J/m². The second was calculated to wet fully, so its value is just twice silver's surface energy. The other structures are unchecked, as are films of Sb, Bi and compounds.", "properties": {"work of adhesion": {"bar": "missed, with an error in a change of 1.30 J/m² where at most 0.45 was allowed, on 4 independent changes where 8 were needed", "least_change_taken_as_resolved": "1.5 J/m²"}}}, "warnings": ["This face's ending names its highest atoms, or an ionic crystal's highest cation, which needn't make up its whole outer plane."], "work_of_adhesion_J_per_m2": 4.42, "work_to_part_J_per_m2": 4.42, "work_to_part_before_sides_relax_J_per_m2": 4.58, "work_to_part_by_PET_MAD_J_per_m2": 4.03, "given_back_as_sides_relax_J_per_m2": {"film": 0.09, "ceramic": 0.07}, "contact_angle_degrees": 57, "metal_surface_energy_J_per_m2": 2.86, "ceramic_surface_energy_mean_of_both_faces_J_per_m2": 2.76, "first_layer_above_highest_ceramic_atom_angstrom": 2.52, "first_layer_to_nearest_ceramic_atom": {"Ta–S": {"least_angstrom": 6.55, "mean_angstrom": 6.59, "film_atoms": 6, "film_atoms_near_the_least": 6, "near_means_within_angstrom": 0.35}, "Ta–Ti": {"least_angstrom": 2.71, "mean_angstrom": 2.86, "film_atoms": 6, "film_atoms_near_the_least": 6, "near_means_within_angstrom": 0.35}, "Ta–C": {"least_angstrom": 3.67, "mean_angstrom": 3.8, "film_atoms": 6, "film_atoms_near_the_least": 6, "near_means_within_angstrom": 0.35}}, "in_the_top_angstrom_of_a_cell_of_the_bare_face": "1 Ti", "area_angstrom2": 44.2, "film_principal_strains": [-0.0103, -0.0303], "angle_as_laid_between_film_shortest_in_plane_bond_and_face_shortest_repeat_degrees": 19.1, "k_mesh": [5, 3, 1], "crystals": ["Ti₂SC is indexed in P63/mmc, with a = 3.195 Å, c = 11.201 Å, as DFT relaxed it. It started from the Crystallography Open Database's entry 9008971, which PET-MAD relaxed first."], "structure_relaxed_by_PET_MAD": {"cell_angstrom": [[-4.793, 2.767, 0.0], [-1.598, -8.302, 0.0], [0.0, 0.0, 30.172]], "elements": ["S", "S", "S", "S", "S", "Ti", "Ti", "Ti", "Ti", "Ti", "C", "C", "C", "C", "C", "Ti", "Ti", "Ti", "Ti", "Ti", "S", "S", "S", "S", "S", "Ti", "Ti", "Ti", "Ti", "Ti", "C", "C", "C", "C", "C", "Ti", "Ti", "Ti", "Ti", "Ti", "Ta", "Ta", "Ta", "Ta", "Ta", "Ta", "Ta", "Ta", "Ta", "Ta", "Ta", "Ta", "Ta", "Ta", "Ta", "Ta", "Ta", "Ta", "Ta", "Ta", "Ta", "Ta", "Ta", "Ta"], "positions_angstrom": [[-4.794, -4.612, 5.5], [-3.196, -1.845, 5.5], [-1.598, -4.612, 5.5], [-1.598, 0.922, 5.5], [-4.794, 0.922, 5.5], [-1.599, -6.457, 7.004], [-4.794, -0.922, 7.004], [-3.196, -3.69, 7.004], [-3.196, 1.845, 7.004], [-1.599, -0.922, 7.004], [-3.196, -5.534, 8.258], [-1.598, -2.767, 8.258], [-4.794, -2.767, 8.258], [-0.0, 0.0, 8.258], [-3.196, 0.0, 8.258], [-4.793, -4.612, 9.351], [-3.195, -1.845, 9.351], [-1.598, -4.612, 9.351], [-1.598, 0.922, 9.351], [-4.793, 0.922, 9.351], [-1.597, -6.457, 11.059], [-4.793, -0.926, 11.059], [-3.192, -3.694, 11.057], [-3.197, 1.845, 11.053], [-1.598, -0.921, 11.055], [-4.784, -4.619, 12.766], [-3.189, -1.844, 12.757], [-1.592, -4.615, 12.764], [-1.605, 0.934, 12.759], [-4.8, 0.918, 12.753], [-3.215, -5.551, 13.906], [-1.578, -2.754, 13.882], [-4.762, -2.784, 13.881], [-4.803, 2.792, 13.872], [-3.213, -0.011, 13.876], [-1.581, -6.413, 15.001], [-4.798, -0.958, 15.023], [-3.113, -3.705, 14.992], [-3.28, 1.807, 14.992], [-1.593, -0.88, 14.985], [-4.134, -6.148, 17.609], [-3.911, -3.343, 17.604], [-4.759, -8.939, 17.518], [-6.631, -4.912, 17.544], [-6.278, -1.983, 17.51], [-7.168, -7.614, 17.496], [-5.739, -6.874, 19.916], [-5.222, -4.098, 19.936], [-4.678, -1.325, 19.899], [-3.344, -8.274, 19.911], [-2.831, -5.49, 19.938], [-2.285, -2.725, 19.905], [-4.285, -6.176, 22.342], [-3.752, -3.409, 22.342], [-4.818, -8.944, 22.342], [-6.682, -4.792, 22.342], [-6.149, -2.025, 22.342], [-7.214, -7.56, 22.342], [-5.75, -6.868, 24.672], [-5.217, -4.101, 24.672], [-4.684, -1.333, 24.672], [-3.353, -8.252, 24.672], [-2.82, -5.484, 24.672], [-2.288, -2.717, 24.672]]}, "structure_relaxed_by_DFT": {"cell_angstrom": [[-4.793, 2.767, 0.0], [-1.598, -8.302, 0.0], [0.0, 0.0, 30.172]], "elements": ["S", "S", "S", "S", "S", "Ti", "Ti", "Ti", "Ti", "Ti", "C", "C", "C", "C", "C", "Ti", "Ti", "Ti", "Ti", "Ti", "S", "S", "S", "S", "S", "Ti", "Ti", "Ti", "Ti", "Ti", "C", "C", "C", "C", "C", "Ti", "Ti", "Ti", "Ti", "Ti", "Ta", "Ta", "Ta", "Ta", "Ta", "Ta", "Ta", "Ta", "Ta", "Ta", "Ta", "Ta", "Ta", "Ta", "Ta", "Ta", "Ta", "Ta", "Ta", "Ta", "Ta", "Ta", "Ta", "Ta"], "positions_angstrom": [[-4.794, -4.612, 5.5], [-3.196, -1.845, 5.5], [-1.598, -4.612, 5.5], [-1.598, 0.922, 5.5], [-4.794, 0.922, 5.5], [-1.599, -6.457, 7.004], [-4.794, -0.922, 7.004], [-3.196, -3.69, 7.004], [-3.196, 1.845, 7.004], [-1.599, -0.922, 7.004], [-3.196, -5.534, 8.258], [-1.598, -2.767, 8.258], [-4.794, -2.767, 8.258], [-0.0, 0.0, 8.258], [-3.196, 0.0, 8.258], [-4.793, -4.612, 9.351], [-3.195, -1.845, 9.351], [-1.598, -4.612, 9.351], [-1.598, 0.922, 9.351], [-4.793, 0.922, 9.351], [-1.596, -6.457, 11.052], [-4.792, -0.922, 11.054], [-3.191, -3.692, 11.049], [-3.196, 1.845, 11.046], [-1.596, -0.92, 11.048], [-4.783, -4.619, 12.742], [-3.193, -1.843, 12.736], [-1.588, -4.614, 12.736], [-1.598, 0.931, 12.738], [-4.795, 0.922, 12.74], [-3.205, -5.542, 13.867], [-1.581, -2.756, 13.854], [-4.762, -2.782, 13.858], [-4.802, 2.794, 13.864], [-3.206, -0.011, 13.864], [-1.579, -6.42, 14.965], [-4.801, -0.956, 14.984], [-3.124, -3.697, 14.958], [-3.247, 1.824, 14.959], [-1.602, -0.891, 14.963], [-4.148, -6.156, 17.562], [-3.9, -3.336, 17.556], [-4.78, -8.931, 17.482], [-6.635, -4.912, 17.505], [-6.28, -1.992, 17.464], [-7.198, -7.619, 17.461], [-5.752, -6.871, 19.892], [-5.23, -4.114, 19.898], [-4.685, -1.337, 19.877], [-3.362, -8.276, 19.883], [-2.829, -5.49, 19.89], [-2.294, -2.733, 19.889], [-4.291, -6.186, 22.245], [-3.758, -3.419, 22.245], [-4.823, -8.953, 22.245], [-6.687, -4.802, 22.245], [-6.155, -2.035, 22.245], [-7.22, -7.57, 22.245], [-5.755, -6.878, 24.575], [-5.223, -4.11, 24.575], [-4.69, -1.343, 24.575], [-3.359, -8.262, 24.575], [-2.826, -5.494, 24.575], [-2.294, -2.727, 24.575]]}, "run_times": ["search of a film's placings with PET-MAD (64 atoms): 54 s on 16 vCPUs (AMD EPYC).", "r²SCAN+rVV10 relaxation of a slab, 5 runs (24 to 64 atoms): 33 to 198 s each on 16 vCPUs (AMD EPYC, Intel Xeon)."]}